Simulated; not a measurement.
{"series": "Sb on Ti in anatase TiO₂", "what_changes": "the dopant's concentration, and with it the shape of its ordered array", "about": "These values are gathered from the members' own records, and the series may have further members that aren't given here. A pair of members is compared in the methods that have both. The methods disagree on it if two put it in opposite orders, each by more than any stated margin, and it's otherwise too close to tell if one is within that margin. Signs are counted likewise. A percentage is null where the mean size is within the margin. Agreement between methods doesn't show that they're right.", "quantities": [{"quantity": "free electrons for each dopant, with holes negative", "methods_and_checks": ["Plane-wave PAW calculations in VASP 6.6.1 (our patched build) of ordered supercells with the undoped lattice, on r²SCAN's structures (with rVV10 in a layered host), with no spin–orbit coupling. Our own script unfolds their bands onto the host's."], "members": [{"member": "1.56% of the Ti sites (4.6×10²⁰ cm⁻³)", "r²SCAN": 1.0, "TASK": 1.0, "LAK": 1.0}, {"member": "3.12% of the Ti sites (9.1×10²⁰ cm⁻³)", "r²SCAN": 1.0, "TASK": 1.0, "LAK": 1.0}, {"member": "6.25% of the Ti sites (1.8×10²¹ cm⁻³)", "note": "In HSE06, r²SCAN, TASK and LAK its effect on the Fermi level is uncertain.", "HSE06": 1.0, "r²SCAN": 1.0, "TASK": 1.0, "LAK": 1.0}], "agreement": {"margin": 0.15, "all methods": {"on_each_member's_sign": {"agree": 3, "disagree": 0}, "on_each_pair's_order": {"agree": 0, "disagree": 0, "too_close_to_tell": 3}}, "TASK against r²SCAN": {"on_each_member's_sign": {"agree": 3, "disagree": 0}, "on_each_pair's_order": {"agree": 0, "disagree": 0, "too_close_to_tell": 3}, "mean_difference": 0.0, "mean_absolute_difference_as_percent_of_the_mean_size": 0.0, "mean_absolute_difference_in_changes_between_members_as_percent_of_their_mean_size": null}, "LAK against r²SCAN": {"on_each_member's_sign": {"agree": 3, "disagree": 0}, "on_each_pair's_order": {"agree": 0, "disagree": 0, "too_close_to_tell": 3}, "mean_difference": 0.0, "mean_absolute_difference_as_percent_of_the_mean_size": 0.0, "mean_absolute_difference_in_changes_between_members_as_percent_of_their_mean_size": null}}}, {"quantity": "the change in the gap between the host's band edges, at the undoped lattice, in eV", "methods_and_checks": ["Plane-wave PAW calculations in VASP 6.6.1 (our patched build) of ordered supercells with the undoped lattice, on r²SCAN's structures (with rVV10 in a layered host), with no spin–orbit coupling. Our own script unfolds their bands onto the host's. None of these functionals has the carriers' dynamical screening, which narrows a real doped crystal's gap, and only the hybrid has part of their exchange. The gap's narrowing by carriers missed our check: for Si in β-Ga₂O₃ and Zn in GaAs, HSE06 gave only about 12% of that inferred from measurements, and the meta-GGAs about 5%. For 11 isovalent dopants in tetrahedral hosts and In₂O₃, HSE06's change of gap, with the lattice free, always had the measured sign, and a median error of 0.02 eV, or 18% (15 to 34% in the meta-GGAs). It missed our check on the differences between one host's dopants. The array's shape matters. For 147 dopants in two shapes of cell, scaled to one concentration, r²SCAN's change of gap differed by a median of 0.012 eV (28% of it), and for one in ten by over 0.04 eV, or more than its own size. The edges are the host's own, at 0.86 of the way from Γ to X and at Γ, and each is the mean of any states that the dopant splits, at one k-point of the cell. Its own states, a split-off one or another valley may lie further into the gap."], "members": [{"member": "1.56% of the Ti sites (4.6×10²⁰ cm⁻³)", "r²SCAN": 0.055, "TASK": 0.062, "LAK": 0.055}, {"member": "3.12% of the Ti sites (9.1×10²⁰ cm⁻³)", "r²SCAN": 0.11, "TASK": 0.124, "LAK": 0.108}, {"member": "6.25% of the Ti sites (1.8×10²¹ cm⁻³)", "note": "In HSE06, r²SCAN, TASK and LAK its effect on the Fermi level is uncertain.", "HSE06": 0.097, "r²SCAN": 0.228, "TASK": 0.256, "LAK": 0.23}], "agreement": {"margin": 0.01, "all methods": {"on_each_member's_sign": {"agree": 3, "disagree": 0}, "on_each_pair's_order": {"agree": 3, "disagree": 0}}, "TASK against r²SCAN": {"on_each_member's_sign": {"agree": 3, "disagree": 0}, "on_each_pair's_order": {"agree": 3, "disagree": 0}, "mean_difference": 0.0163, "mean_absolute_difference_as_percent_of_the_mean_size": 12.5, "mean_absolute_difference_in_changes_between_members_as_percent_of_their_mean_size": 12.1}, "LAK against r²SCAN": {"on_each_member's_sign": {"agree": 3, "disagree": 0}, "on_each_pair's_order": {"agree": 3, "disagree": 0}, "mean_difference": 0.0, "mean_absolute_difference_as_percent_of_the_mean_size": 1.0, "mean_absolute_difference_in_changes_between_members_as_percent_of_their_mean_size": 2.3}}}, {"quantity": "the change in the gap once the lattice is free, in eV", "methods_and_checks": ["Plane-wave PAW calculations in VASP 6.6.1 (our patched build) of ordered supercells with the undoped lattice, on r²SCAN's structures (with rVV10 in a layered host), with no spin–orbit coupling. Our own script unfolds their bands onto the host's. None of these functionals has the carriers' dynamical screening, which narrows a real doped crystal's gap, and only the hybrid has part of their exchange. The gap's narrowing by carriers missed our check: for Si in β-Ga₂O₃ and Zn in GaAs, HSE06 gave only about 12% of that inferred from measurements, and the meta-GGAs about 5%. For 11 isovalent dopants in tetrahedral hosts and In₂O₃, HSE06's change of gap, with the lattice free, always had the measured sign, and a median error of 0.02 eV, or 18% (15 to 34% in the meta-GGAs). It missed our check on the differences between one host's dopants. The array's shape matters. For 147 dopants in two shapes of cell, scaled to one concentration, r²SCAN's change of gap differed by a median of 0.012 eV (28% of it), and for one in ten by over 0.04 eV, or more than its own size. The edges are the host's own, at 0.86 of the way from Γ to X and at Γ, and each is the mean of any states that the dopant splits, at one k-point of the cell. Its own states, a split-off one or another valley may lie further into the gap. To that is added the undoped host's change of gap, in r²SCAN, under the strain that would free the doped cell."], "members": [{"member": "1.56% of the Ti sites (4.6×10²⁰ cm⁻³)", "r²SCAN": 0.046, "TASK": 0.053, "LAK": 0.046}, {"member": "3.12% of the Ti sites (9.1×10²⁰ cm⁻³)", "r²SCAN": 0.092, "TASK": 0.106, "LAK": 0.09}, {"member": "6.25% of the Ti sites (1.8×10²¹ cm⁻³)", "note": "In HSE06, r²SCAN, TASK and LAK its effect on the Fermi level is uncertain.", "HSE06": 0.062, "r²SCAN": 0.193, "TASK": 0.221, "LAK": 0.195}], "agreement": {"margin": 0.01, "all methods": {"on_each_member's_sign": {"agree": 3, "disagree": 0}, "on_each_pair's_order": {"agree": 3, "disagree": 0}}, "TASK against r²SCAN": {"on_each_member's_sign": {"agree": 3, "disagree": 0}, "on_each_pair's_order": {"agree": 3, "disagree": 0}, "mean_difference": 0.0163, "mean_absolute_difference_as_percent_of_the_mean_size": 14.8, "mean_absolute_difference_in_changes_between_members_as_percent_of_their_mean_size": 14.3}, "LAK against r²SCAN": {"on_each_member's_sign": {"agree": 3, "disagree": 0}, "on_each_pair's_order": {"agree": 3, "disagree": 0}, "mean_difference": 0.0, "mean_absolute_difference_as_percent_of_the_mean_size": 1.2, "mean_absolute_difference_in_changes_between_members_as_percent_of_their_mean_size": 2.7}}}, {"quantity": "the Fermi level's depth into the conduction band, in eV", "methods_and_checks": ["Plane-wave PAW calculations in VASP 6.6.1 (our patched build) of ordered supercells with the undoped lattice, on r²SCAN's structures (with rVV10 in a layered host), with no spin–orbit coupling. Our own script unfolds their bands onto the host's. The rise of the absorption edge, or of the Fermi level over the valence edge, missed our check: for 10 donors in oxides and GaN, HSE06's was always above the measured one, by a median of 0.24 eV, or 82%, and the meta-GGAs' by 0.23 to 0.29 eV. It had the right order in 39 of the 41 pairs of one lab's samples that differ by over 0.05 eV. Between two shapes of cell, for 120 donors and acceptors in r²SCAN, the dopant's effect on the Fermi level differed by a median of 0.006 eV (2% of its depth), and for one in ten by over 0.04 eV (9%). Its effect on the mass differed by under 4% of the mass for nine in ten."], "members": [{"member": "1.56% of the Ti sites (4.6×10²⁰ cm⁻³)", "r²SCAN": 0.207, "TASK": 0.196, "LAK": 0.2}, {"member": "3.12% of the Ti sites (9.1×10²⁰ cm⁻³)", "r²SCAN": 0.308, "TASK": 0.295, "LAK": 0.299}, {"member": "6.25% of the Ti sites (1.8×10²¹ cm⁻³)", "note": "In HSE06, r²SCAN, TASK and LAK its effect on the Fermi level is uncertain.", "HSE06": 0.529, "r²SCAN": 0.432, "TASK": 0.419, "LAK": 0.421}], "agreement": {"margin": 0.03, "all methods": {"on_each_member's_sign": {"agree": 3, "disagree": 0}, "on_each_pair's_order": {"agree": 3, "disagree": 0}}, "TASK against r²SCAN": {"on_each_member's_sign": {"agree": 3, "disagree": 0}, "on_each_pair's_order": {"agree": 3, "disagree": 0}, "mean_difference": -0.0123, "mean_absolute_difference_as_percent_of_the_mean_size": 3.9, "mean_absolute_difference_in_changes_between_members_as_percent_of_their_mean_size": 0.9}, "LAK against r²SCAN": {"on_each_member's_sign": {"agree": 3, "disagree": 0}, "on_each_pair's_order": {"agree": 3, "disagree": 0}, "mean_difference": -0.009, "mean_absolute_difference_as_percent_of_the_mean_size": 2.9, "mean_absolute_difference_in_changes_between_members_as_percent_of_their_mean_size": 1.8}}}, {"quantity": "the electrons' optical mass, in free electron masses", "methods_and_checks": ["Plane-wave PAW calculations in VASP 6.6.1 (our patched build) of ordered supercells with the undoped lattice, on r²SCAN's structures (with rVV10 in a layered host), with no spin–orbit coupling. Our own script unfolds their bands onto the host's. The masses missed our check against measured plasma energies: for 10 pairs of host and dopant, HSE06's median error was 32%, and the meta-GGAs' 19 to 34%. In HSE06, Mo in In₂O₃ got no mass, and counts as a miss. P in Ge was within 1%, Sn in In₂O₃ about 10% too light, C in GaAs 45% too heavy, and Nb in SrTiO₃ 65% too light. Two labs' masses for Al in ZnO themselves differ by a factor of 1.8. Between two shapes of cell, for 120 donors and acceptors in r²SCAN, the dopant's effect on the Fermi level differed by a median of 0.006 eV (2% of its depth), and for one in ten by over 0.04 eV (9%). Its effect on the mass differed by under 4% of the mass for nine in ten."], "members": [{"member": "1.56% of the Ti sites (4.6×10²⁰ cm⁻³)", "r²SCAN": 0.787, "TASK": 0.827, "LAK": 0.817}, {"member": "3.12% of the Ti sites (9.1×10²⁰ cm⁻³)", "r²SCAN": 0.911, "TASK": 0.943, "LAK": 0.939}, {"member": "6.25% of the Ti sites (1.8×10²¹ cm⁻³)", "note": "In HSE06, r²SCAN, TASK and LAK its effect on the Fermi level is uncertain.", "HSE06": 0.972, "r²SCAN": 1.14, "TASK": 1.16, "LAK": 1.17}], "agreement": {"margin": 0.08, "all methods": {"on_each_member's_sign": {"agree": 3, "disagree": 0}, "on_each_pair's_order": {"agree": 3, "disagree": 0}}, "TASK against r²SCAN": {"on_each_member's_sign": {"agree": 3, "disagree": 0}, "on_each_pair's_order": {"agree": 3, "disagree": 0}, "mean_difference": 0.0307, "mean_absolute_difference_as_percent_of_the_mean_size": 3.2, "mean_absolute_difference_in_changes_between_members_as_percent_of_their_mean_size": 5.7}, "LAK against r²SCAN": {"on_each_member's_sign": {"agree": 3, "disagree": 0}, "on_each_pair's_order": {"agree": 3, "disagree": 0}, "mean_difference": 0.0293, "mean_absolute_difference_as_percent_of_the_mean_size": 3.1, "mean_absolute_difference_in_changes_between_members_as_percent_of_their_mean_size": 0.6}}}, {"quantity": "the electrons' optical mass over that of the undoped host's rigid bands with as many, less one, in %", "methods_and_checks": ["Plane-wave PAW calculations in VASP 6.6.1 (our patched build) of ordered supercells with the undoped lattice, on r²SCAN's structures (with rVV10 in a layered host), with no spin–orbit coupling. Our own script unfolds their bands onto the host's. Between two shapes of cell, for 120 donors and acceptors in r²SCAN, the dopant's effect on the Fermi level differed by a median of 0.006 eV (2% of its depth), and for one in ten by over 0.04 eV (9%). Its effect on the mass differed by under 4% of the mass for nine in ten."], "members": [{"member": "1.56% of the Ti sites (4.6×10²⁰ cm⁻³)", "r²SCAN": 2.0, "TASK": 2.0, "LAK": 2.0}, {"member": "3.12% of the Ti sites (9.1×10²⁰ cm⁻³)", "r²SCAN": 4.0, "TASK": 4.0, "LAK": 4.0}, {"member": "6.25% of the Ti sites (1.8×10²¹ cm⁻³)", "note": "In HSE06, r²SCAN, TASK and LAK its effect on the Fermi level is uncertain.", "HSE06": -4.0, "r²SCAN": 3.0, "TASK": 3.0, "LAK": 3.0}], "agreement": {"margin": 8.0, "all methods": {"on_each_member's_sign": {"agree": 0, "disagree": 0, "too_close_to_tell": 3}, "on_each_pair's_order": {"agree": 0, "disagree": 0, "too_close_to_tell": 3}}, "TASK against r²SCAN": {"on_each_member's_sign": {"agree": 0, "disagree": 0, "too_close_to_tell": 3}, "on_each_pair's_order": {"agree": 0, "disagree": 0, "too_close_to_tell": 3}, "mean_difference": 0.0, "mean_absolute_difference_as_percent_of_the_mean_size": null, "mean_absolute_difference_in_changes_between_members_as_percent_of_their_mean_size": null}, "LAK against r²SCAN": {"on_each_member's_sign": {"agree": 0, "disagree": 0, "too_close_to_tell": 3}, "on_each_pair's_order": {"agree": 0, "disagree": 0, "too_close_to_tell": 3}, "mean_difference": 0.0, "mean_absolute_difference_as_percent_of_the_mean_size": null, "mean_absolute_difference_in_changes_between_members_as_percent_of_their_mean_size": null}}}, {"quantity": "the lattice's mean linear strain over the dopants' density, in Å³", "methods_and_checks": ["r²SCAN in VASP 6.6.1 (our patched build): the stress of an ordered supercell, relaxed at the undoped lattice, over the host's stiffness. Against measured lattices, for 17 dopants in Si, Ge, diamond, GaAs, GaSb and two oxides, the median error in the strain over the dopants' density was 0.25 Å³, or 9%, with every sign right, which passed our check. In those oxides, Nb's in SrTiO₃ was 1% too large, and Sn's in In₂O₃ 37% too small. It has no layered host."], "members": [{"member": "1.56% of the Ti sites (4.6×10²⁰ cm⁻³)", "r²SCAN": 1.76}, {"member": "3.12% of the Ti sites (9.1×10²⁰ cm⁻³)", "r²SCAN": 1.81}, {"member": "6.25% of the Ti sites (1.8×10²¹ cm⁻³)", "note": "In HSE06, r²SCAN, TASK and LAK its effect on the Fermi level is uncertain.", "r²SCAN": 1.9}]}]}